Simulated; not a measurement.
{"formula": "Sr3MoO6", "space_group": "C2/m", "property": "electric field gradients and quadrupole couplings", "method": {"name": "r²SCAN", "program": "dft", "known_error": "In our tests on 74 crystals, 83 quadrupole couplings of various elements lay typically 10% from the measured ones, and within 25% four times in five, though small ones can be far off."}, "notes": ["The gradients are for atoms at rest. Vzz is the tensor's principal value of largest size. A coupling is the size of eQVzz/h, for the isotope's tabulated quadrupole moment Q (Stone, IAEA, INDC(NDS)-0833, 2021). A site's number counts its element's sites in the structure's order.", "The remaining notes are on the crystal's structure and ground state.", "The gap in r²SCAN is typically 20 to 30% too narrow, by our tests."], "caution": "Some of these results are doubtful; see the notes after them.", "values": {"sites": {"Sr1": {"Vzz_1e21_V_per_m2": -6.03, "asymmetry": 0.19, "isotope": "87Sr", "quadrupole_coupling_size_MHz": 44.5, "highest_NQR_line_MHz": 7.39}, "Sr2": {"Vzz_1e21_V_per_m2": -5.42, "asymmetry": 0.85, "isotope": "87Sr", "quadrupole_coupling_size_MHz": 40.0, "highest_NQR_line_MHz": 6.25}, "Mo": {"Vzz_1e21_V_per_m2": -1.19, "asymmetry": 0.87, "isotope": "95Mo", "quadrupole_coupling_size_MHz": 0.631, "highest_NQR_line_MHz": 0.17}, "O1": {"Vzz_1e21_V_per_m2": -1.36, "asymmetry": 0.34, "Vzz_axis": "at 78° to its shortest bond (to Mo)", "isotope": "17O", "quadrupole_coupling_size_MHz": 0.839, "highest_NQR_line_MHz": 0.246}, "O2": {"Vzz_1e21_V_per_m2": -0.97, "asymmetry": 0.95, "Vzz_axis": "at 72° to its shortest bond (to Mo)", "isotope": "17O", "quadrupole_coupling_size_MHz": 0.6, "highest_NQR_line_MHz": 0.16}}}, "structure": {"cell": {"a": 10.072, "b": 5.887, "c": 5.981, "beta": 123.44}, "sites": [["Sr", "2a", 0, 0, 0], ["Sr", "4i", 0.2442, 0, 0.7227], ["Mo", "2d", 0, 0.5, 0.5], ["O", "4i", 0.2882, 0, 0.1796], ["O", "8j", 0.064, 0.271, 0.3481]], "relaxed_in": "r²SCAN", "starting_structure": "a calculated one from the Alexandria database"}, "ground_state": {"method": "r²SCAN", "program": "dft", "energy_above_hull_meV_per_atom": 32, "magnetic_order": "none"}, "notes_on_the_results": {"notes": ["By Löwdin's projections, O1's p orbital along the axis of Vzz holds 1.66 electrons, and the two across it 1.63 each on average; O2's p orbital along the axis of Vzz holds 1.66 electrons, and the two across it 1.64 each on average. These counts move charge from anions to cations, so they compare only between sites with like neighbours, and to about 0.03 electron. In our tests an imbalance of under 0.2 electron followed the gradient poorly.", "Where the asymmetry is near 1, Vzz's sign and axis say little.", "The remaining notes are on the crystal's structure and ground state.", "The crystal lies 32 meV per atom above another structure of this formula, one built by analogy with a form of Sr₃WO₆, in space group P1."]}, "run_times": {"this_property": ["r²SCAN single point with electric field gradients (10 atoms, 294 k-points): 12 s on 4 vCPUs (AMD EPYC).", "r²SCAN single point (10 atoms, 294 k-points): 19 s on 4 vCPUs (AMD EPYC).", "Together these used 2.1 vCPU-minutes."]}}